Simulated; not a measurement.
{"material": "Lu5In3", "space_group": "P6_3/mcm (193)", "method": "Plane-wave PAW DFT in our DFT code, on a perfect, fully ordered crystal, which may really be disordered, or stable only at another pressure or temperature. The main method, r²SCAN, relaxed it at 0 K within its space group, and searched its primitive cell for a lower electronic or magnetic state. Its Fermi surface is in r²SCAN, PBEsol, LAK (the meta-GGA of Lebeda, Aschebrock and Kümmel), HSE06 and r²SCAN with spin–orbit coupling, all from that structure and any moments, with no further search. Spin–orbit coupling is left out unless it's named. The interpolated bands were cut into sheets at a row of energies, for a thermal mean at 295 K, and Chambers's formula was summed over the electrons' semiclassical orbits on them, without magnetic breakdown. Except in any section on phonons, the scattering isn't calculated. Every state is assumed to have either the same mean free path λ or the same relaxation time, whose size then cancels from the weak-field Hall coefficient. In r²SCAN, PBEsol, LAK, HSE06 and r²SCAN with spin–orbit coupling the sheets are the program's coarser ones, since the run with the usual ones failed. The Hall tensors for assumed scattering in r²SCAN, PBEsol, LAK, HSE06 and r²SCAN with spin–orbit coupling, at 295 K, and any bands' parts of them, come instead from further runs, in which our own code summed the weak-field limit of Chambers's formula over the sheets' triangles, with no orbits. Those sheets were cut at the usual accuracy, though in PBEsol and HSE06 without the program's optional refinement.", "definitions": "The Hall tensor R is that of E = (R B) × J, and is negative for electrons. Its mean is a third of its trace. The Hall density is 1/|eR|, from that mean, and counts the carriers only for a single round pocket. ρλ is the resistivity times an equal path, and its mean is that of the mean conductivity. The Hall mobility is the size of the mean R over the mean resistivity, so in an anisotropic metal it mixes directions. It's left out where the anisotropy is extreme, or puts it above the mobility for every choice of axes. The ballistic conductance is per area of the named plane. x lies along a, y in the plane of a and b, and z at right angles to both.", "tests": "Our tests, as shares of a Hall tensor's largest component (or of 0.5e-10 m³/C, if that is more), for assumed scattering: in the main method, finer meshes and sheets moved about 4,000 metals' tensors at 0 K by a median 0.3%, about one in 100 by over 10%, and the worst by 56%. Our own sum over the triangles stands in for the orbits where the usual sheets failed, where ρλ differs over tenfold between directions, or where the tensors at 0 and 295 K lie very far apart. In PBEsol, VASP with BoltzTraP2 repeated 131 cells of up to 8 atoms within a median 2.5% for equal paths and 5% for equal times, though a tenth were over about 20% off, and the worst 73%. The finer settings moved the mean transverse magnetoresistance at 100 T nm by a median 0.3% of itself and up to 20%, where it's over 0.001%. HSE06's k-mesh is twice as coarse as the others', and neither it nor the phonons' meshes were tested.", "lab_check": "Our Hall coefficients missed their lab check, which was fixed beforehand for equal paths. In 15 nonmagnetic compounds at room temperature, two of them silicides and none an aluminide, the main method's differed from the measured ones by a median 59%, with one sign wrong, and 5 of 14 elements' signs were wrong too. For equal times the compounds' differed by 57%, with no sign wrong. With the phonons' own scattering they differed by 39%, with no sign wrong, in the 14 that gave a value. Most of the measurements are of films or were read off figures, and three doubtful ones were left out. Other studies of three of our worst misses, which we looked for only afterwards, differ from those used by up to tenfold and lie nearer to ours, so these figures may overstate our errors up to twofold.", "series": ["Crystals in P6_3/mcm with 4+6 Lu and 6 X in the primitive cell: Hall coefficients"], "doubts": ["Some of these results are doubtful; see the notes after them."], "with_the_phonons'_scattering": "Its phonons weren't calculated, so its stability is unchecked too.", "Hall_coefficient_at_295_K_for_assumed_scattering_1e-10_m3_C": {"r²SCAN": {"equal_mean_free_paths": {"field along a": 4.57, "field along c": -1.35, "mean": 2.59}, "equal_relaxation_times": {"field along a": -1.6, "field along c": 4.18, "mean": 0.328}}, "PBEsol": {"equal_mean_free_paths": {"field along a": 4.07, "field along c": 0.817, "mean": 2.98}, "equal_relaxation_times": {"field along a": -3.21, "field along c": 8.65, "mean": 0.74}}, "LAK": {"equal_mean_free_paths": {"field along a": 3.87, "field along c": -0.871, "mean": 2.29}, "equal_relaxation_times": {"field along a": -1.11, "field along c": 3.99, "mean": 0.585}}, "HSE06": {"equal_mean_free_paths": {"field along a": 4.92, "field along c": -1.91, "mean": 2.65}, "equal_relaxation_times": {"field along a": -2.7, "field along c": 0.721, "mean": -1.56}}, "r²SCAN with spin–orbit coupling": {"equal_mean_free_paths": {"field along a": 3.86, "field along c": -2.82, "mean": 1.63}, "equal_relaxation_times": {"field along a": -2.49, "field along c": -4.08, "mean": -3.02}}}, "its_mean_for_equal_paths": {"sign": "All 5 methods with a value have it positive, though they share that assumption.", "range_across_methods_1e-10_m3_C": 1.35, "as_percent_of_their_mean_size": 56.0, "equal_times_give_the_opposite_sign_in": ["HSE06", "r²SCAN with spin–orbit coupling"]}, "from_that_mean": {"r²SCAN": {"sign": "as of holes", "Hall_density_1e22_per_cm3": 2.41, "Hall_density_per_atom": 0.646, "Hall_mobility_for_each_nm_of_path_cm2_V_s": 1.02}, "PBEsol": {"sign": "as of holes", "Hall_density_1e22_per_cm3": 2.09, "Hall_density_per_atom": 0.561, "Hall_mobility_for_each_nm_of_path_cm2_V_s": 1.18}, "LAK": {"sign": "as of holes", "Hall_density_1e22_per_cm3": 2.73, "Hall_density_per_atom": 0.731, "Hall_mobility_for_each_nm_of_path_cm2_V_s": 0.933}}, "by_band_in_r²SCAN_for_equal_paths": {"about": "The bands near the Fermi level, upwards in energy, but for those with next to no part. Two that a screw axis sticks together on a face of the zone count as one.", "bands": [{"percent_of_the_conductivity": 4.9, "part_of_the_mean_Hall_coefficient_1e-10_m3_C": 1.52}, {"percent_of_the_conductivity": 45.9, "part_of_the_mean_Hall_coefficient_1e-10_m3_C": 8.43}, {"percent_of_the_conductivity": 49.1, "part_of_the_mean_Hall_coefficient_1e-10_m3_C": -7.36}]}, "magnetoresistance": {"about": "The rise of the resistivity in a field, in % and to no finer than 0.001, for equal paths. It depends only on the field times the path. A mean is over fields and currents along x, y and z. These values have no lab check.", "transverse_mean": {"r²SCAN": {"100 T nm": 4.0, "1000 T nm": 98.0}, "PBEsol": {"100 T nm": 4.4, "1000 T nm": 100.0}, "LAK": {"100 T nm": 4.0, "1000 T nm": 95.0}, "HSE06": {"100 T nm": 3.9, "1000 T nm": 99.0}, "r²SCAN with spin–orbit coupling": {"100 T nm": 3.9, "1000 T nm": 96.0}}, "longitudinal_mean": {"r²SCAN": {"100 T nm": 1.8, "1000 T nm": 28.0}, "PBEsol": {"100 T nm": 1.8, "1000 T nm": 27.0}, "LAK": {"100 T nm": 1.8, "1000 T nm": 27.0}, "HSE06": {"100 T nm": 1.8, "1000 T nm": 28.0}, "r²SCAN with spin–orbit coupling": {"100 T nm": 1.5, "1000 T nm": 25.0}}, "in_r²SCAN_at_100_T_nm": {"field along x": {"current along x": 2.1, "current along y": 4.8, "current along z": 2.7}, "field along y": {"current along x": 4.8, "current along y": 2.2, "current along z": 2.7}, "field along z": {"current along x": 4.5, "current along y": 4.5, "current along z": 0.9}}}, "Fermi_surface": {"r²SCAN": {"rho_lambda_1e-16_ohm_m2": {"along a": 27.4, "along c": 22.1, "mean": 25.3}, "mean_speed_1e5_m_s": 2.2, "ballistic_conductance_1e15_S_m2": {"(0001)": 0.311, "(10-10)": 0.27, "(11-20)": 0.28, "(10-11)": 0.309}}, "PBEsol": {"rho_lambda_1e-16_ohm_m2": {"along a": 27.4, "along c": 22.0, "mean": 25.3}, "mean_speed_1e5_m_s": 1.9, "ballistic_conductance_1e15_S_m2": {"(0001)": 0.313, "(10-10)": 0.273, "(11-20)": 0.281, "(10-11)": 0.308}}, "LAK": {"rho_lambda_1e-16_ohm_m2": {"along a": 26.5, "along c": 21.3, "mean": 24.5}, "mean_speed_1e5_m_s": 2.31, "ballistic_conductance_1e15_S_m2": {"(0001)": 0.319, "(10-10)": 0.277, "(11-20)": 0.288, "(10-11)": 0.319}}, "HSE06": {"rho_lambda_1e-16_ohm_m2": {"along a": 28.1, "along c": 22.3, "mean": 25.8}, "mean_speed_1e5_m_s": 2.63, "ballistic_conductance_1e15_S_m2": {"(0001)": 0.307, "(10-10)": 0.262, "(11-20)": 0.27, "(10-11)": 0.304}}, "r²SCAN with spin–orbit coupling": {"rho_lambda_1e-16_ohm_m2": {"along a": 29.5, "along c": 22.6, "mean": 26.8}, "mean_speed_1e5_m_s": 2.09, "ballistic_conductance_1e15_S_m2": {"(0001)": 0.299, "(10-10)": 0.251, "(11-20)": 0.262, "(10-11)": 0.295}}}, "at_0_K": {"Hall_coefficient_1e-10_m3_C": {"r²SCAN": {"equal_mean_free_paths": {"field along a": 2.43, "field along c": -3.3, "mean": 0.522}, "equal_relaxation_times": {"field along a": -1.97, "field along c": 3.02, "mean": -0.31}}}, "largest_change_of_a_component_with_finer_meshes_and_sheets_in_r²SCAN": {"equal_mean_free_paths": {"1e-10_m3_C": 0.006, "percent_of_the_largest_component": 0.2}, "equal_relaxation_times": {"1e-10_m3_C": 0.028, "percent_of_the_largest_component": 0.9}}}, "copper_calculated_likewise": {"Hall_coefficient_at_295_K_1e-10_m3_C": {"with_the_phonons'_scattering": {"r²SCAN": -0.399, "PBEsol": -0.389, "RPBE": -0.477}, "equal_mean_free_paths": {"r²SCAN": -0.357, "PBEsol": -0.358, "LAK": -0.35, "HSE06": -0.375}, "equal_relaxation_times": {"r²SCAN": -0.452, "PBEsol": -0.453, "LAK": -0.444, "HSE06": -0.472}}, "transverse_magnetoresistance_at_100_T_nm_percent": {"r²SCAN": 0.027, "PBEsol": 0.027, "LAK": 0.027, "HSE06": 0.028}}, "structure_in_r²SCAN": {"conventional_cell": {"lengths_A": [8.826, 8.826, 6.3636], "angles_deg": [90.0, 90.0, 120.0]}, "primitive_vectors_A": [[8.826, 0.0, 0.0], [-4.413, 7.6435, 0.0], [0.0, 0.0, 6.3636]], "fractional_sites": [["Lu", 0.3333, 0.6667, 0.0], ["Lu", 0.6667, 0.3333, 0.5], ["Lu", 0.6667, 0.3333, 0.0], ["Lu", 0.3333, 0.6667, 0.5], ["Lu", 0.2372, 0.0, 0.25], ["Lu", 0.0, 0.2372, 0.25], ["Lu", 0.7628, 0.7628, 0.25], ["Lu", 0.7628, 0.0, 0.75], ["Lu", 0.0, 0.7628, 0.75], ["Lu", 0.2372, 0.2372, 0.75], ["In", 0.5993, 0.0, 0.25], ["In", 0.0, 0.5993, 0.25], ["In", 0.4007, 0.4007, 0.25], ["In", 0.4007, 0.0, 0.75], ["In", 0.0, 0.4007, 0.75], ["In", 0.5993, 0.5993, 0.75]]}, "notes_on_the_results": {"doubts": ["In r²SCAN the search couldn't confirm that it has no lower, magnetic state.", "In HSE06 the program warned of a possible lower state, with a gap or unpaired spins, though true metals can get that warning too. None was searched for.", "For a field along at least one axis, the Hall coefficient's sign depends on the scattering.", "In r²SCAN its bands' parts of the mean Hall coefficient for equal paths nearly cancel, so unequal scattering could change even its sign.", "In r²SCAN and r²SCAN with spin–orbit coupling the Hall tensor's terms change sharply with energy, which our row of energies may not resolve, so at 295 K it may be 10% off or more."]}, "run_times": ["r²SCAN relaxation of the crystal, with a search for lower electronic states, in our DFT code (16 atoms): 273 s on 32 vCPUs (AMD EPYC).", "r²SCAN Fermi sheets at 295 K, with their orbits in a magnetic field, in our DFT code, in which at least one calculation stopped for want of memory: 691 s on 16 vCPUs (Intel Xeon).", "r²SCAN Fermi sheets at 295 K, with their orbits in a magnetic field, in our DFT code (16 atoms): 131 s on 16 vCPUs (Intel Xeon).", "r²SCAN Fermi sheets at 0 K, with their orbits in a magnetic field, in our DFT code, 2 runs (16 atoms): 40 to 72 s each on 16 vCPUs (AMD EPYC).", "PBEsol Fermi sheets at 295 K, with their orbits in a magnetic field, in our DFT code, in which at least one calculation stopped for want of memory: 225 s on 16 vCPUs (AMD EPYC).", "PBEsol Fermi sheets at 295 K, with their orbits in a magnetic field, in our DFT code (16 atoms): 204 s on 16 vCPUs (AMD EPYC 9755).", "LAK Fermi sheets at 295 K, with their orbits in a magnetic field, in our DFT code, in which at least one calculation stopped for want of memory: 547 s on 16 vCPUs (Intel Xeon).", "LAK Fermi sheets at 295 K, with their orbits in a magnetic field, in our DFT code (16 atoms): 250 s on 16 vCPUs (Intel Xeon).", "HSE06 Fermi sheets at 295 K, with their orbits in a magnetic field, in our DFT code, in which at least one calculation stopped for want of memory: 1,031 s on 16 vCPUs (Intel Xeon).", "HSE06 Fermi sheets at 295 K, with their orbits in a magnetic field, in our DFT code (16 atoms): 80 s on 16 vCPUs (AMD EPYC).", "r²SCAN with spin–orbit coupling Fermi sheets at 295 K, with their orbits in a magnetic field, in our DFT code, in which at least one calculation stopped for want of memory: 2,048 s on 16 vCPUs (Intel Xeon).", "r²SCAN with spin–orbit coupling Fermi sheets at 295 K, with their orbits in a magnetic field, in our DFT code (16 atoms): 269 s on 16 vCPUs (Intel Xeon).", "r²SCAN Fermi sheets at 295 K, for the sum over their triangles, in our DFT code (16 atoms): 710 s on 16 vCPUs (Intel Xeon).", "PBEsol Fermi sheets at 295 K, for the sum over their triangles, in our DFT code (16 atoms): 79 s on 16 vCPUs (AMD EPYC).", "LAK Fermi sheets at 295 K, for the sum over their triangles, in our DFT code, 2 runs (16 atoms): 71 to 937 s each on 16 vCPUs (AMD EPYC, Intel Xeon).", "HSE06 Fermi sheets at 295 K, for the sum over their triangles, in our DFT code (16 atoms): 137 s on 16 vCPUs (AMD EPYC).", "r²SCAN with spin–orbit coupling Fermi sheets at 295 K, for the sum over their triangles, in our DFT code, in which at least one calculation stopped for want of memory, 2 runs: 192 to 204 s each on 16 vCPUs (AMD EPYC).", "r²SCAN with spin–orbit coupling Fermi sheets at 295 K, for the sum over their triangles, in our DFT code, 2 runs (16 atoms): 138 to 747 s each on 32 vCPUs (AMD EPYC)."]}